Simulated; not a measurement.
{"formula": "TaNi4Pd", "space_group": "F-43m", "property": "magnetocrystalline anisotropy and orbital moments", "method": {"name": "r²SCAN with spin–orbit coupling, by second variation with a local stand-in for r²SCAN's exchange–correlation kernel in the spins' response", "program": "dft", "known_error": "We haven't tested its orbital moments against measurements."}, "notes": ["Orbital moments are means over a site's atoms, within atomic spheres, in second variation, and positive where parallel to the atom's spin.", "The finest k-mesh has 512 points, with 52 empty bands and a smearing of 0.1 eV."], "caution": "The crystal's structure or ground state is in some doubt; see the notes after the results.", "structure": {"cell": {"a": 6.616}, "sites": [["Ta", "4a", 0, 0, 0], ["Ni", "16e", 0.6247, 0.6247, 0.6247], ["Pd", "4c", 0.25, 0.25, 0.25]], "relaxed_in": "r²SCAN", "starting_structure": "a calculated one from the Alexandria database"}, "values": {"anisotropy_constant_MJ_per_m3": null, "spin_magnetisation_T": 0.12, "orbital_moments_μB": {"spins along a": {"Ni": 0.01}}}, "ground_state": {"method": "r²SCAN", "program": "dft", "energy_above_hull_meV_per_atom": 0, "magnetic_order": "ferromagnetic", "kind_of_order_is_decided_in_this_method": false}, "notes_on_the_results": {"notes": ["Spin–orbit coupling is added to the collinear state by second variation. In r²SCAN the spin moments within atomic spheres are Ta −0.06, Ni 0.22 μB.", "The crystal and its order are cubic, so to second order in the coupling no direction is favoured. The fourth-order constant that is left isn't calculated. In a metal it is usually some hundredths of a MJ/m³, but can be much more where an atom has a large orbital moment.", "The remaining notes are on the crystal's structure and ground state.", "The magnetic order is undecided, since the lowest states are too close to rank with confidence. DFT often gives a metal weak moments that the real one lacks, so this one's may not be real."]}, "run_times": {"this_property": ["r²SCAN single point with force-theorem magnetic anisotropy (6 atoms, 8×8×8 k-mesh, spin-polarised): 49 s on 4 vCPUs (AMD EPYC)."]}}